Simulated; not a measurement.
{"formula": "Ba4Hf3O10", "space_group": "I4/mmm", "property": "point defect", "of": {"defect": "K on Ba's site", "site": ["Ba", "4e", 0, 0, 0.2963]}, "method": {"name": "HSE06 supercell at one k-point, with the atoms held where r²SCAN left them after a search in PBEsol, and corrected for its size", "program": "VASP 6.6.1, with our DFT code for the band gap and the permittivities, and pydefect 0.10.1 for the correction", "known_error": "Only two deep acceptors' levels were checked, which were 0.06 and 0.13 eV deeper than measured; it binds localised holes less deeply than our study in r²SCAN, by up to 2 eV in the widest gaps."}, "notes": ["Charges from +1 to −1 were calculated, in a supercell of 85 atoms whose images lie 9.3 Å apart. There, at one mean-value k-point, away from Γ, VASP relaxed nine defect structures with PBEsol, and then, with r²SCAN, the best at each charge that the defect held. A relaxation stops, often at its first step in the second functional, once it is predicted to gain under 4 meV more in the first or 8 meV in the second, and that gain is counted. One that runs out of steps may have up to 50 meV left. The size correction (after Kumagai and Oba) uses a static permittivity of 24 to 35 by axis. Of two sites it is on the one that is lowest at a charge of −1, by 0.27 eV in PBEsol. Its other charges were started only there, and on another site its levels may differ.", "This K has no valence electron left to give once the defect's charge is −1, so at +1 the further holes are on the host's atoms, some of which may have formed a new bond. Only the nearest neighbours are listed, so longer bonds may be left out.", "The remaining notes are on the crystal's structure and ground state.", "The gap in r²SCAN is typically 20 to 30% too narrow, by our tests."], "caution": "Some of these results are doubtful; see the notes after them.", "structure": {"cell": {"a": 4.175, "c": 30.163}, "sites": [["Ba", "4e", 0, 0, 0.2963], ["Ba", "4e", 0, 0, 0.4312], ["Hf", "2a", 0, 0, 0], ["Hf", "4e", 0, 0, 0.1394], ["O", "4c", 0, 0.5, 0], ["O", "4e", 0, 0, 0.0693], ["O", "4e", 0, 0, 0.2082], ["O", "8g", 0, 0.5, 0.1386]], "relaxed_in": "r²SCAN", "starting_structure": "a calculated one from the Alexandria database"}, "values": {"host_band_gap_eV": 5.19, "stable_charges": [1, -1], "transition_levels": [{"charges": "+1/-1", "above_valence_band_eV": 0.54, "below_conduction_band_eV": 4.64}]}, "ground_state": {"method": "r²SCAN", "program": "our DFT code", "energy_above_hull_meV_per_atom": 0, "magnetic_order": "none"}, "notes_on_the_results": {"notes": ["VASP then ran HSE06 on three of the defect's structures and on the perfect cell, with the atoms held. Those are the states that were stable in r²SCAN or might become so, and the hybrid hasn't tested any other charge. The valence-band top is the perfect cell's highest level, moved by r²SCAN's step from its k-point to the true top, and the gap of 5.2 eV is HSE06's by our DFT code. These values leave out spin–orbit coupling, which narrows the ground state's gap by 0.04 eV.", "As the Fermi level rises through the gap, the defect's charge goes from +1 to −1. (+1/−1) lies 0.54 eV above the valence-band top and 4.64 eV below the conduction-band bottom. It takes more than one electron at once (negative U), and there the charge 0 lies 0.13 eV higher.", "Counting from the valence-band top, the study from r²SCAN's energies, in the same gap, has (+1/0) unsettled at 0.14 eV; (0/−1) at 0.70 eV. That study's energy at a charge of 0 isn't plain r²SCAN's, whose self-interaction tends to spread a carrier. The trapped hole's energy is taken from its orbital, as calculated in the same structure without that carrier.", "At a charge of −1, it has 9 O at 2.71 to 3.09 Å, where Ba had 9 O at 2.66 to 2.96 Å. At a charge of +1, it has 9 O at 2.83 to 3.33 Å, where Ba had 9 O at 2.66 to 2.96 Å, and one O atom has moved 1.1 Å off its site.", "At a charge of +1, HSE06 leaves a force of 0.8 eV/Å, net of any in the perfect cell, on an atom, so that state might gain up to some tenths of an eV by relaxing. With self-interaction taken out, the study in r²SCAN traps a hole 0.70 eV from the valence-band top, at a charge of 0. Methods can differ by half an eV or more on such a carrier, even on one structure.", "HSE06 often makes so wide a gap too narrow, by a few tenths of an eV or, in the widest, by over 2 eV, so levels may lie further from one edge or both than is given, and one just inside the true gap may be missed."]}, "run_times": {"this_property": ["Our DFT code, r²SCAN single point (17 atoms, 49 k-points): 12 s on 4 vCPUs (AMD EPYC).", "Our DFT code, HSE06 single point with band energies (17 atoms, 25 k-points, bands at 3 k-points): 51 s on 16 vCPUs (AMD EPYC).", "Our DFT code, r²SCAN single point with band energies (17 atoms, 81 k-points, bands at 4 k-points): 15 s on 4 vCPUs (AMD EPYC).", "Our DFT code, r²SCAN DFPT Γ-point phonons, permittivity and Born charges with their ground state (17 atoms, 49 k-points, further k-points of its own for the field's response): 48 s on 16 vCPUs (AMD EPYC).", "pydefect, finite-size charge corrections, 18 runs: 2 to 5 s each on 4 vCPUs (AMD EPYC), summing to 54 s.", "Its runs, timed or not, include those on the perfect crystal, and the semilocal search for the defect's structures."]}}